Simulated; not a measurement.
{"film": "Rh", "face": "Rh(111)", "precursor": "Rh(MeCp)(chd)", "co_reactants": ["O2", "CH3OH"], "abbreviations": {"MeCpH": "1-methylcyclopentadiene, C6H8", "MeCp": "methylcyclopentadienyl, C6H7", "chd": "1,3-cyclohexadiene, C6H8", "C6H6": "benzene, C6H6"}, "about": "A calculated cycle of thermal atomic layer deposition (ALD), in growth on one face of the film itself, so it says nothing of nucleation on another material. Its values are calculated, and use a measurement only where they say so. The precursor and the process may never have been tried, and volatility wasn't calculated. * marks an adsorbed species, (g) a gas and (s) a solid. Formulas show which atoms are joined, and no multiple bonds.", "caveat": "In rev-vdW-DF2's tests of this slab with Cl, CO and an adatom, a finer k-mesh than the energies' moved an energy of adsorption by up to 0.01 eV (0.6%), a wider cell (where the site was the same) by 0.04 eV (2.1%), and more held layers by 0.06 eV (3.0%), where the percentages are of those energies' mean size. The clean slab has no moment in rev-vdW-DF2, but r²SCAN+rVV10 has a magnetic state that is 3 meV an atom lower, which isn't used.", "series": ["Thermal ALD on Rh(111) with O2 and then CH3OH, in which the metal's precursor changes", "Thermal ALD on Rh(111) from Rh(MeCp)(chd), in which the co-reactant changes", "Thermal ALD from Rh(MeCp)(chd) and O2 and then CH3OH, in which the film or its face changes"], "conditions": "Rh(MeCp)(chd) at 10 Pa for 2 s, then O2 at 100 Pa for 10 s, then CH3OH at 100 Pa for 10 s, each followed by 5 s in vacuum.", "method": {"slab": "The slab was cut from the crystal at rev-vdW-DF2's lattice (a = 3.811 Å), and is 6.6 Å thick, with its lowest 50% of atoms held.", "dft": "Plane-wave PAW DFT in our DFT code. Each adsorbed fragment and each step was calculated alone on a slab about 11 to 14 Å wide. Learned potentials proposed poses and paths, and rev-vdW-DF2 gave the structures and the adsorbates' harmonic vibrations. r²SCAN+rVV10, optB88-vdW and RPBE are single points on those. optB88-vdW is close kin to rev-vdW-DF2, so their agreement shows little. RPBE has no dispersion, and can leave a molecule unbound on those structures, which acts as a false barrier to its landing, so its kinetics means little for bulky precursors. r²SCAN+rVV10 would make this slab a magnet, so for states with a moment it ran without spin, and rev-vdW-DF2's change with spin was added. ", "network": "The steps were listed by rule: the loss of each ligand, the scissions of small fragments, chosen transfers of H and of ligands, and the ways to volatile products. A step outside that list may be faster. A metal complex or silane that any of our cycles doses is taken only in the pose in which it lands, even where a step makes it on the face. Some have a form that is lower by 0.2 to about 2 eV, so such a step can be far too slow. A larger ligand breaks down only by the one or two routes that a rough search with the learned potential PET-MAD found easiest, and takes H in one order. That choice matters: for one Ru precursor, adding other cycles' carbon fragments cut the growth 7 to 600 times, and the precursor's own deposition thousands of times.", "rates": "Harmonic transition-state theory, on the adsorbates' own modes less a saddle's lowest, with those under 50 cm⁻¹ raised to that, and ideal gases with their full entropy. There's no tunnelling, and equivalent paths count once. Diffusion and a molecule's landing in its adsorbed state are assumed to have no barrier. An atom joins or leaves a solid, with no barrier, as a bare adatom. On a flat face a lone one usually lies well above the solid, so the last ligand may leave more easily at a real step or island. A metal atom can also do so with one of the face's O, as at a kink, and in a further run with one halogen. Either can give etching, which may or may not be real. Where DFT's layers of a compound film's own elements, or of Al or Zn, gather into islands, atoms also pass straight between those and the solids, which can speed etching as well as growth, though a step's values are a lone adatom's. Other atoms first have to leave theirs.", "simulation": "Our own mean-field rate equations, with 15 sites a nm² and nothing fitted to measurements, ran from the clean face for up to 100 cycles. Residues can go on building up for thousands, so even a growth that isn't marked as still changing may later fall, or stop. By-products never return, one with a metal, Si or B but no C or H leaves no faster than its vapour pressure in that functional allows (where it isn't also a reactant, and the calculated solids and 100 Pa of O2 can make it up; RPBE's is often many powers of ten above the others', and can give false etching), and the face keeps its structure. In a cycle, residues stay on top and block the face, and a solid that their chemical potentials favour is only noted. The precursor was also run by itself, on the steps that all its cycles on this face share, and once more with its metal's carbides, nitrides, oxides and phosphides free to grow and one atomic layer of the film within reach. Any carbon of its own can also become graphite, with no barrier, in a third such run, and in no other. In those three its own O, and its N except on a nitride, are crowded as its other fragments are. No other solid has a surface of its own, so the model can miss the growth of an oxide that ends a real window. The cycles ended sooner only where they repeated exactly, or were very slow to integrate. Any others are marked as still changing if their deposit varied by over 5% plus 0.005 atoms a nm² in the last 30, unless they swing. A swing's mean can depend on the time steps. Bare foreign adatoms that are under 1e-20 a site name no solid, unless the face also holds islands of them, or bare carbon chains.", "crowding": "A fragment's binding weakens as in DFT's layers of it, or of one with the same two or more atoms other than H, and steeply beyond the densest, which a small cell can make too sharp for a large ligand. Any other, and NH3, is raised by the layer's spreading pressure times its van der Waals footprint, and if it's volatile by at most its binding. Any attraction in DFT's layers is left out, unless single atoms gather into islands. A gas with a calculated vapour pressure counts as volatile above 1e-4 Pa, a sharp switch that can itself start or stop the growth. Only this cycle's own layers lend their curves, so another cycle on this face may crowd the same fragment differently. A molecule that may lie on top of the layer takes almost no room, so one that evaporates slowly can pile up past a layer. A metal complex's saddle is raised as its reactants are, and any other by the mean of its two sides. There are no hydrogen bonds between unlike species, so NH3 and H2O are hindered too much. In 5678 of our rev-vdW-DF2 calculations of a fragment or a saddle in a layer of another, made after this rule was chosen, the mean rise was 0.52 eV, and 0.80 eV by this rule, whose mean error was 0.50 eV (77% of the rises' mean size). 40% of those layers were of O, CO, Cl or F, and 75% on pure metals. A full layer can jam, since a step's products need their whole size in it, which can give a false lack of growth. Growth can be very sensitive to those sizes: making one residue 7% smaller cut one cycle's a hundredfold, and giving fragments that differ only in H their own sizes, in place of one, moved some onsets by over 200 K, in several functionals alike. The model also assumes that H crowds only H, that bare metal atoms crowd only each other, that a co-reactant's own O, N, halogen, Si, B, Al or Zn species crowd only each other (but for O beside a halide or oxide precursor), and that all the rest crowd each other. In DFT's layers those groups do crowd each other. The assumption stands in for a real layer's defects and for reactions on top of it, so the groups' amounts can add up to more than a real face holds. One further run has a single group. Where a layer was calculated in two cells, and its lone fragment binds more strongly in the wider one than in the narrower, that gain is left out, as is any smaller repulsion."}, "checks_against_measurements": ["This model missed our pass mark against published processes (70% of each outcome right, and temperatures within 50 K, better than guessing their median and 75% in order). So did an earlier version, whose cases guided its changes. It ran at its own doses, on flat faces, and is fitted to no case, but wasn't built blind to any. Growth counted, self-limited or not, at any temperature that the paper tried, unless one foreign solid stayed favoured. The figures are rev-vdW-DF2's. Its new cases are too few for a pass. Of 6 processes that grew the metal, it grew it in 3, but all of those are just old cases with one more dose. In 6 that grew an oxide or a nitride, it grew no metal, but nothing else either. For 7 precursors, its temperatures of decomposition were a mean 219 K from the published ones (42% of the absolute temperature; +162 K with its sign), or 120 K (23%; +40 K) if their carbon can become graphite, against 85 K for guessing their median. Many of the published ones are only upper bounds, and one is disputed. On the old cases, which are no test of the changes, it grew the metal in 19 of the 24 that did (RPBE in 4, and rev-vdW-DF2 in 2 if every adsorbate crowds every other), and wrongly in 3 of the 11 that didn't. It was off by 78 K (16%; +58 K) in 18 lowest reported temperatures of growth, against 47 K for guessing, and by 267 K (50%; +255 K) in 8 of decomposition, or 126 K (24%; +37 K) with graphite, against 86 K. Temperatures outside 50 to 650 °C count as those ends, and without graphite 9 of the 15 precursors didn't decompose below 650 °C. Most of the processes that grew the metal burn the ligands of Ru, Rh or Ir, and none confirms the model's growth from a chloride, or of a silicide or an aluminide.", "Against the tabulated enthalpies of 26 whole reactions of 12 precursors (halides, carbonyls and RuO₄), for each molecule of precursor, the mean absolute error was 1.57 eV (47% of the mean size) in rev-vdW-DF2, 1.59 (47%) in r²SCAN+rVV10, 1.94 (57%) in optB88-vdW and 1.76 (52%) in RPBE. Every one was too far uphill in every method, so the methods' spread doesn't show this error. VASP repeated three of them in all but RPBE, and was a further 0.05 to 0.36 eV uphill (2% to 13% of the error). In rev-vdW-DF2, 93 differences between them of over 0.3 eV (5.1 on average) were 15% off, and 95% had the right sign. So rev-vdW-DF2 missed our pass mark (0.5 eV and 15%). For 3 that burn two precursors' ligands, the mean absolute error was 5.53 eV (8.9% of the mean size) in rev-vdW-DF2, 4.46 (7.1%) in r²SCAN+rVV10, 5.67 (9.1%) in optB88-vdW and 4.88 (7.8%) in RPBE. So rev-vdW-DF2 missed our pass mark (the same).", "Against 15 barriers of small molecules on Ru, Rh, Ir and NiAl, derived from measurements (three are those of functionals that match molecular beams, one of them RPBE), the mean absolute error was 0.41 eV (46% of the mean size) in rev-vdW-DF2, 0.50 (55%) in r²SCAN+rVV10, 0.35 (39%) in optB88-vdW and 0.16 (18%) in RPBE. On average rev-vdW-DF2 put the 7 from the gas 0.56 eV (77%) too low, the 5 splittings on the surface 0.29 eV (31%) too low and the 3 recombinations 0.28 eV (22%) too high. In rev-vdW-DF2, 29 differences between them of over 0.2 eV (0.87 on average) were 58% off, and 86% had the right sign. So rev-vdW-DF2 missed our pass mark (0.2 eV and 25%, with differences under 50% off and 85% right in sign). RPBE met it. Trends between faces are barely tested. No measured case had a halogen, a precursor or a large ligand, or was on Mo or a silicide.", "Against 9 binding energies of H, O and small molecules on Ru, Rh and Ir, derived from measurements, the mean absolute error was 0.33 eV (29% of the mean size) in rev-vdW-DF2, 0.49 (43%) in r²SCAN+rVV10, 0.33 (29%) in optB88-vdW and 0.29 (25%) in RPBE. In rev-vdW-DF2, all of them were too strong. RPBE's error is mostly that of NH₃ and two alkanes, which it binds too weakly or not at all. In rev-vdW-DF2, 7 differences between them of over 0.2 eV (0.61 on average) were 25% off, and 100% had the right sign. So rev-vdW-DF2 missed our pass mark (0.2 eV and 25%, with differences under 50% off and 85% right in sign). Trends between faces are barely tested. No measured case had a halogen, a precursor or a large ligand, or was on Mo or a compound."], "this_network": {"fragments": 111, "steps": {"with a saddle": 189, "with no saddle on their lowest proposed path": 1, "with an estimated top": 4, "left out for want of a value": 1}, "layers": 12, "left_out": ["CH2* + O* → CH* + OH*"]}, "how_steps_are_given": "Each functional's list is the reaction energy and the barrier (electronic, in eV), and log10 of the rate constant per second at 200, 300 and 400 °C. All are for the bare face, and count from reactants that lie apart, so crowding changes them. A rate is the constant times each reactant's coverage, and a landing's is for one site at its dose's pressure. The bonds and the prefactor are rev-vdW-DF2's, and the prefactor goes with the electronic barrier at 300 °C. The lists of fastest steps rank only scissions, chosen transfers and desorption, and not additions or most other reverse steps, which may be faster.", "cycle": {"simulation": "rev-vdW-DF2's at 275 °C", "outcome": "self-limited growth", "its last cycle's balance for each Rh atom, to two figures, without traces but with side reactions, which an endless supply of gas can make huge": "Rh(MeCp)(chd)(g) + 12 CH3OH(g) + 9.5 O2(g) → Rh(s) + 0.92 C6H6(g) + 9.3 CO2(g) + 9.6 CO(g) + 26 H2(g) + 3.3 H2O(g)", "route": "One closed route along that cycle's net flows, for one unit of Rh. Others run beside it, so its net reaction needn't be the balance. On balance this route takes up no CH3OH.", "net": {"reaction": "Rh(MeCp)(chd)(g) + 12 O2(g) → Rh(s) + 12 CO2(g) + 15/2 H2(g)", "electronic energy, and free energy at 200, 300 and 400 °C with each gas at 1 bar, in eV": {"rev-vdW-DF2": [-47.49, -51.96, -52.69, -53.44], "r²SCAN+rVV10": [-46.4, -50.88, -51.6, -52.35], "optB88-vdW": [-47.87, -52.35, -53.07, -53.82], "RPBE": [-47.02, -51.5, -52.22, -52.97]}, "agreement": "The functionals agree on the sign at 300 °C, where they differ by up to 1.47 eV, or 3% of its mean size.", "by_other_methods": {"about": "Enthalpy at 298 K, partly from measurement. The gases and the solid's free atoms are in each method, in Gaussians, with rev-vdW-DF2's vibrations. The atoms condense by their elements' measured enthalpies of sublimation (CRC Handbook, 2000), and a compound forms from its elements in rev-vdW-DF2. It has no spin–orbit coupling, whose lowering of a heavy atom would put deposition further downhill. No rate or simulation uses it. Against the tabulated enthalpies of 12 reductions of gaseous halides and oxides by H₂, the mean absolute error was 0.46 eV (20% of the mean size) in ωB97M-V, 0.55 (23%) in ωB97M(2) and 0.35 (15%) in CCSD(T). So ωB97M-V missed our pass mark (0.5 eV and 15%). On the 26 reactions by which the slabs' methods were checked, the mean absolute error was 0.72 eV (21% of the mean size) in ωB97M-V, 0.85 (25%) in ωB97M(2) and 0.32 (9.4%) in CCSD(T). On the 3 that burn ligands, the mean absolute error was 1.68 eV (2.7% of the mean size) in ωB97M-V, 1.68 (2.7%) in ωB97M(2) and 0.32 (2.1%) in CCSD(T) (on the 1 that gave a value). No scored case had Rh or Ir.", "enthalpy_at_25_°C_eV": {"CCSD(T)": -50.6, "ωB97M-V": -50.11, "ωB97M(2)": -49.87}}}, "doses": [{"dose": "Rh(MeCp)(chd)", "sum": "Rh(MeCp)(chd)(g) → Rh(s) + CCHCHCHC* + 7/4 CCHCHC* + 17/4 H2(g)", "steps": [{"step": "Rh(MeCp)(chd)(g) → Rh(MeCp)(chd)*", "rev-vdW-DF2": [-1.35, 0.0, 3.7, 3.7, 3.6], "r²SCAN+rVV10": [-1.73, 0.0, 3.7, 3.7, 3.6], "optB88-vdW": [-1.36, 0.0, 3.7, 3.7, 3.6], "RPBE": [0.51, 0.51, -6.1, -5.1, -4.3]}, {"step": "Rh(MeCp)(chd)* → Rh(cyclo[C(CH2)CHCHCHCH])(chd)* + H*", "rev-vdW-DF2": [-2.24, 0.35, 10.3, 10.7, 11.1], "r²SCAN+rVV10": [-2.54, 0.31, 10.7, 11.1, 11.4], "optB88-vdW": [-2.16, 0.45, 9.2, 9.9, 10.3], "RPBE": [-1.04, 0.53, 8.4, 9.1, 9.7], "bonds_at_the_saddle": "C–H 1.43 Å", "log10_prefactor": 13.8}, {"step": "Rh(cyclo[C(CH2)CHCHCHCH])(chd)* → Rh(chd)* + cyclo[C(CH2)CHCHCHCH]*", "note": "Its lowest proposed path had no saddle. Any further barrier is the height of a pose on that path over the lowest one.", "rev-vdW-DF2": [-0.29, 0.21, 10.7, 11.1, 11.3], "r²SCAN+rVV10": [-0.23, 0.2, 10.8, 11.1, 11.4], "optB88-vdW": [-0.29, 0.21, 10.7, 11.1, 11.3], "RPBE": [-0.85, 0.18, 11.0, 11.3, 11.6], "log10_prefactor": 12.9}, {"step": "Rh(chd)* → Rh(cyclo[CH2CHCHCHCHCH])* + H*", "rev-vdW-DF2": [-0.45, 0.58, 6.8, 7.7, 8.3], "r²SCAN+rVV10": [-0.64, 0.51, 7.5, 8.3, 8.8], "optB88-vdW": [-0.33, 0.63, 6.2, 7.2, 7.9], "RPBE": [0.3, 1.04, 1.8, 3.5, 4.8], "bonds_at_the_saddle": "C–H 1.18 Å", "log10_prefactor": 12.7}, {"step": "Rh(cyclo[CH2CHCHCHCHCH])* → Rh* + cyclo[CH2CHCHCHCHCH]*", "note": "Its top is the highest of several saddles.", "rev-vdW-DF2": [-0.04, 0.8, 4.4, 5.8, 6.9], "r²SCAN+rVV10": [-0.05, 0.88, 3.5, 5.1, 6.2], "optB88-vdW": [-0.01, 0.79, 4.4, 5.9, 6.9], "RPBE": [0.1, 0.73, 5.1, 6.4, 7.3], "bonds_at_the_saddle": "Rh–C 2.10 Å", "log10_prefactor": 12.8}, {"step": "cyclo[CH2CHCHCHCHCH]* → C6H6* + H*", "rev-vdW-DF2": [-0.6, 0.34, 10.4, 10.8, 11.2], "r²SCAN+rVV10": [-0.66, 0.33, 10.4, 10.9, 11.2], "optB88-vdW": [-0.53, 0.43, 9.5, 10.1, 10.5], "RPBE": [-0.47, 0.44, 9.3, 10.0, 10.4], "bonds_at_the_saddle": "C–H 1.51 Å", "log10_prefactor": 13.8}, {"step": "cyclo[C(CH2)CHCHCHCH]* → cyclo[C(CH)CHCHCHCH]* + H*", "rev-vdW-DF2": [0.47, 0.96, 4.2, 5.7, 6.8], "r²SCAN+rVV10": [0.44, 0.96, 4.2, 5.7, 6.8], "optB88-vdW": [0.59, 1.08, 2.9, 4.7, 5.9], "RPBE": [0.59, 1.08, 2.9, 4.7, 5.9], "bonds_at_the_saddle": "C–H 1.65 Å", "log10_prefactor": 14.2}, {"step": "C6H6* → cyclo[CCHCHCHCHCH]* + H*", "rev-vdW-DF2": [0.63, 1.13, 3.0, 4.9, 6.2], "r²SCAN+rVV10": [0.56, 1.11, 3.2, 5.1, 6.4], "optB88-vdW": [0.72, 1.22, 2.1, 4.1, 5.5], "RPBE": [0.7, 1.21, 2.2, 4.2, 5.6], "bonds_at_the_saddle": "C–H 1.72 Å", "log10_prefactor": 14.8}, {"step": "cyclo[C(CH)CHCHCHCH]* → cyclo[C(C)CHCHCHCH]* + H*", "rev-vdW-DF2": [-0.03, 0.57, 8.2, 9.1, 9.7], "r²SCAN+rVV10": [-0.13, 0.51, 8.8, 9.6, 10.1], "optB88-vdW": [0.06, 0.65, 7.3, 8.4, 9.1], "RPBE": [0.05, 0.63, 7.5, 8.5, 9.2], "bonds_at_the_saddle": "C–H 1.58 Å", "log10_prefactor": 14.1}, {"step": "cyclo[CCHCHCHCHCH]* → cyclo[CCCHCHCHCH]* + H*", "rev-vdW-DF2": [0.38, 1.03, 4.0, 5.8, 7.1], "r²SCAN+rVV10": [0.47, 1.14, 2.8, 4.8, 6.2], "optB88-vdW": [0.28, 0.94, 5.0, 6.6, 7.8], "RPBE": [-0.12, 0.56, 9.0, 9.9, 10.6], "bonds_at_the_saddle": "C–H 1.47 Å", "log10_prefactor": 14.8}, {"step": "cyclo[CCCHCHCHCH]* → CCHCHCHCHC*", "rev-vdW-DF2": [-0.56, 0.77, 5.6, 6.9, 7.9], "r²SCAN+rVV10": [-0.77, 0.78, 5.4, 6.8, 7.8], "optB88-vdW": [-0.36, 0.84, 4.8, 6.3, 7.3], "RPBE": [-0.05, 0.8, 5.2, 6.6, 7.6], "bonds_at_the_saddle": "C–C 1.95 Å", "log10_prefactor": 13.7}, {"step": "cyclo[C(C)CHCHCHCH]* → cyclo[C(C)CCHCHCH]* + H*", "rev-vdW-DF2": [0.6, 1.14, 3.0, 4.9, 6.2], "r²SCAN+rVV10": [0.61, 1.19, 2.4, 4.4, 5.8], "optB88-vdW": [0.59, 1.13, 3.1, 5.0, 6.3], "RPBE": [0.45, 1.01, 4.3, 6.0, 7.2], "bonds_at_the_saddle": "C–H 1.63 Å", "log10_prefactor": 14.9}, {"step": "cyclo[C(C)CCHCHCH]* → CCHCHCHCC*", "rev-vdW-DF2": [-0.41, 0.73, 6.2, 7.6, 8.5], "r²SCAN+rVV10": [-0.42, 0.79, 5.5, 7.0, 8.0], "optB88-vdW": [-0.47, 0.71, 6.4, 7.7, 8.6], "RPBE": [-0.63, 0.57, 7.9, 9.0, 9.7], "bonds_at_the_saddle": "C–C 1.94 Å", "log10_prefactor": 13.9}, {"step": "CCHCHCHCHC* → CCHCHCCHC* + H*", "rev-vdW-DF2": [0.15, 0.88, 6.1, 7.5, 8.4], "r²SCAN+rVV10": [0.08, 0.96, 5.3, 6.8, 7.8], "optB88-vdW": [0.28, 0.93, 5.6, 7.1, 8.1], "RPBE": [0.29, 0.82, 6.7, 8.0, 8.9], "bonds_at_the_saddle": "C–H 1.54 Å", "log10_prefactor": 15.2}, {"step": "CCHCHCCHC* → CHCCHCHC* + C*", "times": "1/4", "rev-vdW-DF2": [0.24, 1.34, -0.4, 2.0, 3.8], "r²SCAN+rVV10": [0.23, 1.43, -1.3, 1.3, 3.1], "optB88-vdW": [0.16, 1.23, 0.8, 3.0, 4.6], "RPBE": [0.08, 1.16, 1.5, 3.6, 5.1], "bonds_at_the_saddle": "C–C 2.15 Å", "log10_prefactor": 13.8}, {"step": "CCHCHCCHC* → CCHCHC* + CHC*", "times": "3/4", "rev-vdW-DF2": [0.28, 1.46, -1.2, 1.5, 3.3], "r²SCAN+rVV10": [0.19, 1.47, -1.3, 1.4, 3.2], "optB88-vdW": [0.33, 1.51, -1.7, 1.0, 2.9], "RPBE": [0.28, 1.5, -1.6, 1.1, 3.0], "bonds_at_the_saddle": "C–C 1.95 Å", "log10_prefactor": 14.3}, {"step": "CCHCHCHCC* → CCHCHCHC* + C*", "rev-vdW-DF2": [-0.44, 0.83, 4.7, 6.1, 7.1], "r²SCAN+rVV10": [-0.67, 0.8, 4.9, 6.3, 7.3], "optB88-vdW": [-0.29, 0.92, 3.7, 5.3, 6.4], "RPBE": [-0.06, 0.98, 3.0, 4.7, 6.0], "bonds_at_the_saddle": "C–C 1.97 Å", "log10_prefactor": 13.4}, {"step": "CHCCHCHC* → CCHCHC* + CH*", "times": "1/4", "rev-vdW-DF2": [-0.42, 0.83, 4.2, 5.6, 6.7], "r²SCAN+rVV10": [-0.61, 0.8, 4.5, 5.9, 6.9], "optB88-vdW": [-0.27, 0.89, 3.6, 5.1, 6.3], "RPBE": [-0.22, 0.88, 3.6, 5.2, 6.3], "bonds_at_the_saddle": "C–C 2.35 Å", "log10_prefactor": 13.0}, {"step": "CHC* + CH* → CHCHC*", "times": "1/4", "rev-vdW-DF2": [0.07, 1.21, 0.1, 2.3, 3.9], "r²SCAN+rVV10": [0.16, 1.35, -1.4, 1.2, 2.9], "optB88-vdW": [0.0, 1.17, 0.5, 2.7, 4.2], "RPBE": [0.01, 1.19, 0.3, 2.5, 4.1], "bonds_at_the_saddle": "C–C 2.00 Å", "log10_prefactor": 13.0}, {"step": "CHC* + C* → CCHC*", "times": "1/2", "rev-vdW-DF2": [0.02, 1.15, 0.9, 3.1, 4.6], "r²SCAN+rVV10": [0.18, 1.31, -0.7, 1.7, 3.4], "optB88-vdW": [-0.04, 1.09, 1.6, 3.6, 5.0], "RPBE": [-0.07, 1.11, 1.4, 3.4, 4.9], "bonds_at_the_saddle": "C–C 2.15 Å", "log10_prefactor": 13.2}, {"step": "CCHC* + H* → CHCHC*", "times": "1/2", "rev-vdW-DF2": [-0.23, 0.52, 7.6, 8.6, 9.3], "r²SCAN+rVV10": [-0.19, 0.57, 7.2, 8.2, 9.0], "optB88-vdW": [-0.32, 0.52, 7.6, 8.6, 9.3], "RPBE": [-0.29, 0.52, 7.6, 8.6, 9.3], "bonds_at_the_saddle": "C–H 1.63 Å", "log10_prefactor": 13.2}, {"step": "CHCHC* + C* → CCHCHC*", "times": "3/4", "rev-vdW-DF2": [-0.54, 0.99, 2.3, 4.2, 5.5], "r²SCAN+rVV10": [-0.39, 1.15, 0.7, 2.8, 4.3], "optB88-vdW": [-0.56, 1.0, 2.2, 4.1, 5.4], "RPBE": [-0.59, 0.99, 2.4, 4.2, 5.5], "bonds_at_the_saddle": "C–C 2.08 Å", "log10_prefactor": 12.9}, {"step": "2 H* → H2*, with no saddle by assumption", "times": "17/4", "note": "Many starts of H2* fell apart as they relaxed on the learned potential PET-MAD, so the simulation lets it split and rejoin with no saddle, beside any path that has one. DFT didn't test that.", "reaction_energy_eV": {"rev-vdW-DF2": 0.57, "r²SCAN+rVV10": 0.62, "optB88-vdW": 0.53, "RPBE": 0.53}}, {"step": "H2* → H2(g)", "times": "17/4", "rev-vdW-DF2": [0.47, 0.47, 9.4, 10.2, 10.7], "r²SCAN+rVV10": [0.65, 0.65, 7.4, 8.6, 9.3], "optB88-vdW": [0.39, 0.39, 10.3, 10.9, 11.3], "RPBE": [0.22, 0.22, 12.0, 12.3, 12.6], "log10_prefactor": 14.3}, {"step": "Rh* → Rh(s)", "reaction_energy_eV": {"rev-vdW-DF2": -1.55, "r²SCAN+rVV10": -1.62, "optB88-vdW": -1.47, "RPBE": -1.36}}]}, {"dose": "O2", "sum": "CCHCHCHC* + 7/4 CCHCHC* + 12 O2(g) → 12 CO2(g) + 13/4 H2(g)", "steps": [{"step": "O2(g) → O2*", "times": "12", "rev-vdW-DF2": [-1.7, 0.0, 5.2, 5.1, 5.1], "r²SCAN+rVV10": [-1.71, 0.0, 5.2, 5.1, 5.1], "optB88-vdW": [-1.73, 0.0, 5.2, 5.1, 5.1], "RPBE": [-0.92, 0.0, 5.2, 5.1, 5.1]}, {"step": "O2* → 2 O*", "times": "12", "rev-vdW-DF2": [-2.72, 0.09, 12.3, 12.4, 12.5], "r²SCAN+rVV10": [-2.93, 0.15, 11.6, 11.9, 12.0], "optB88-vdW": [-2.72, 0.08, 12.4, 12.5, 12.6], "RPBE": [-2.58, 0.11, 12.0, 12.2, 12.3], "bonds_at_the_saddle": "O–O 1.65 Å", "log10_prefactor": 13.2}, {"step": "CCHCHCHC* + O* → CCHCHCHCO*", "rev-vdW-DF2": [0.28, 1.66, -4.6, -1.5, 0.6], "r²SCAN+rVV10": [0.32, 1.81, -6.2, -2.8, -0.5], "optB88-vdW": [0.32, 1.68, -4.8, -1.7, 0.5], "RPBE": [0.29, 1.7, -5.0, -1.9, 0.4], "bonds_at_the_saddle": "C–O 1.89 Å", "log10_prefactor": 13.1}, {"step": "CCHCHCHCO* → CHCHCHC* + CO*", "rev-vdW-DF2": [-0.66, 0.7, 6.7, 8.0, 8.8], "r²SCAN+rVV10": [-0.68, 0.77, 6.0, 7.3, 8.3], "optB88-vdW": [-0.6, 0.71, 6.6, 7.9, 8.8], "RPBE": [-0.77, 0.53, 8.6, 9.5, 10.1], "bonds_at_the_saddle": "C–C 1.82 Å", "log10_prefactor": 14.1}, {"step": "CHCHCHC* → CCHCHC* + H*", "rev-vdW-DF2": [-0.25, 0.33, 10.8, 11.2, 11.5], "r²SCAN+rVV10": [-0.31, 0.3, 11.0, 11.4, 11.7], "optB88-vdW": [-0.21, 0.38, 10.2, 10.7, 11.1], "RPBE": [-0.23, 0.36, 10.4, 10.9, 11.3], "bonds_at_the_saddle": "C–H 1.57 Å", "log10_prefactor": 14.1}, {"step": "CCHCHC* + O* → CCHCHCO*", "times": "11/4", "rev-vdW-DF2": [0.0, 1.73, -4.7, -1.5, 0.8], "r²SCAN+rVV10": [0.07, 1.94, -6.9, -3.3, -0.8], "optB88-vdW": [-0.02, 1.65, -3.8, -0.8, 1.4], "RPBE": [-0.1, 1.61, -3.4, -0.4, 1.7], "bonds_at_the_saddle": "C–O 1.89 Å", "log10_prefactor": 13.8}, {"step": "CCHCHCO* → CHCHC* + CO*", "times": "11/4", "rev-vdW-DF2": [-0.43, 0.87, 4.9, 6.5, 7.6], "r²SCAN+rVV10": [-0.47, 0.92, 4.3, 6.0, 7.2], "optB88-vdW": [-0.42, 0.87, 4.9, 6.5, 7.6], "RPBE": [-0.56, 0.68, 6.9, 8.1, 9.0], "bonds_at_the_saddle": "C–C 1.80 Å", "log10_prefactor": 14.1}, {"step": "CHCHC* → CCHC* + H*", "times": "11/4", "rev-vdW-DF2": [0.23, 0.75, 6.4, 7.6, 8.4], "r²SCAN+rVV10": [0.19, 0.75, 6.4, 7.6, 8.4], "optB88-vdW": [0.32, 0.84, 5.5, 6.8, 7.8], "RPBE": [0.29, 0.81, 5.8, 7.1, 8.0], "bonds_at_the_saddle": "C–H 1.63 Å", "log10_prefactor": 14.2}, {"step": "CCHC* → CHC* + C*", "times": "11/4", "rev-vdW-DF2": [-0.02, 1.13, 2.1, 4.2, 5.6], "r²SCAN+rVV10": [-0.18, 1.13, 2.2, 4.2, 5.6], "optB88-vdW": [0.04, 1.13, 2.2, 4.2, 5.6], "RPBE": [0.07, 1.18, 1.6, 3.7, 5.2], "bonds_at_the_saddle": "C–C 2.15 Å", "log10_prefactor": 14.1}, {"step": "CHC* → CH* + C*", "times": "11/4", "rev-vdW-DF2": [-0.45, 0.87, 3.6, 5.2, 6.3], "r²SCAN+rVV10": [-0.57, 0.85, 3.9, 5.4, 6.5], "optB88-vdW": [-0.45, 0.86, 3.7, 5.2, 6.3], "RPBE": [-0.42, 0.87, 3.6, 5.1, 6.3], "bonds_at_the_saddle": "C–C 2.29 Å", "log10_prefactor": 12.8}, {"step": "CH* + O* → HCO*", "times": "11/4", "rev-vdW-DF2": [0.4, 1.68, -4.6, -1.5, 0.7], "r²SCAN+rVV10": [0.52, 1.84, -6.3, -2.9, -0.4], "optB88-vdW": [0.36, 1.69, -4.6, -1.5, 0.7], "RPBE": [0.28, 1.66, -4.4, -1.3, 0.9], "bonds_at_the_saddle": "C–O 1.81 Å", "log10_prefactor": 13.3}, {"step": "HCO* → CO* + H*", "times": "11/4", "rev-vdW-DF2": [-1.08, 0.34, 10.3, 10.8, 11.2], "r²SCAN+rVV10": [-1.15, 0.31, 10.7, 11.2, 11.5], "optB88-vdW": [-1.01, 0.39, 9.8, 10.4, 10.9], "RPBE": [-1.15, 0.35, 10.2, 10.8, 11.2], "bonds_at_the_saddle": "C–H 1.19 Å", "log10_prefactor": 13.9}, {"step": "C* + O* → CO*", "times": "11/2", "rev-vdW-DF2": [-0.96, 1.84, -6.1, -2.7, -0.3], "r²SCAN+rVV10": [-0.79, 2.03, -8.2, -4.4, -1.8], "optB88-vdW": [-1.0, 1.84, -6.1, -2.7, -0.3], "RPBE": [-1.24, 1.8, -5.7, -2.4, 0.0], "bonds_at_the_saddle": "C–O 1.86 Å", "log10_prefactor": 13.5}, {"step": "CO* + O* → CO2*", "times": "12", "rev-vdW-DF2": [0.95, 1.43, -2.1, 0.6, 2.5], "r²SCAN+rVV10": [1.12, 1.54, -3.2, -0.3, 1.7], "optB88-vdW": [0.86, 1.39, -1.6, 1.0, 2.9], "RPBE": [0.38, 1.36, -1.2, 1.3, 3.1], "bonds_at_the_saddle": "O–C 1.78 Å", "log10_prefactor": 13.2}, {"step": "CO2* → CO2(g)", "times": "12", "rev-vdW-DF2": [0.17, 0.17, 12.3, 12.4, 12.5], "r²SCAN+rVV10": [0.27, 0.27, 11.3, 11.6, 11.8], "optB88-vdW": [0.23, 0.23, 11.7, 11.9, 12.1], "RPBE": [-0.11, 0.0, 13.0, 13.1, 13.1], "log10_prefactor": 14.0}, {"step": "2 H* → H2*, with no saddle by assumption", "times": "13/4", "values": "as above"}, {"step": "H2* → H2(g)", "times": "13/4", "values": "as above"}]}]}, "competing_reactions": {"fastest_steps_of_each_reactant_and_ligand": {"Rh(MeCp)(chd)*": [{"step": "Rh(MeCp)(chd)* → Rh(cyclo[C(CH2)CHCHCHCH])(chd)* + H*", "values": "as above"}, {"step": "Rh(MeCp)(chd)* + O* → Rh(chd)* + cyclo[C(CH3)(O)CHCHCHCH]*", "note": "Its top isn't a converged saddle, but is held where a learned potential's was.", "rev-vdW-DF2": [-1.17, 0.26, 9.5, 9.9, 10.2], "r²SCAN+rVV10": [-1.21, 0.28, 9.3, 9.7, 10.1], "optB88-vdW": [-1.19, 0.23, 9.7, 10.1, 10.4], "RPBE": [-0.84, 0.47, 7.3, 8.1, 8.7], "log10_prefactor": 12.2}, {"step": "Rh(MeCp)(chd)* → Rh(chd)* + (MeCp)*", "note": "Its top isn't a converged saddle, but is held where a learned potential's was.", "rev-vdW-DF2": [-2.11, 0.34, 8.5, 9.1, 9.5], "r²SCAN+rVV10": [-2.26, 0.36, 8.3, 8.9, 9.4], "optB88-vdW": [-2.11, 0.34, 8.5, 9.1, 9.6], "RPBE": [-1.68, 0.43, 7.6, 8.4, 8.9], "log10_prefactor": 12.1}, {"step": "Rh(MeCp)(chd)* → Rh(MeCp)(chd)(g)", "rev-vdW-DF2": [1.35, 1.35, 3.0, 5.4, 7.1], "r²SCAN+rVV10": [1.73, 1.73, -1.1, 2.1, 4.3], "optB88-vdW": [1.36, 1.36, 2.8, 5.3, 7.0], "RPBE": [-0.51, 0.0, 13.0, 13.1, 13.1], "log10_prefactor": 17.3}], "O2*": [{"step": "O2* → 2 O*", "values": "as above"}, {"step": "O2* → O2(g)", "rev-vdW-DF2": [1.7, 1.7, -1.0, 2.1, 4.2], "r²SCAN+rVV10": [1.71, 1.71, -1.1, 2.0, 4.1], "optB88-vdW": [1.73, 1.73, -1.3, 1.8, 3.9], "RPBE": [0.92, 0.92, 7.3, 8.9, 10.0], "log10_prefactor": 17.0}], "CH3OH*": [{"step": "CH3OH* → CH3OH(g)", "rev-vdW-DF2": [0.66, 0.66, 9.6, 10.7, 11.4], "r²SCAN+rVV10": [0.82, 0.82, 7.9, 9.2, 10.1], "optB88-vdW": [0.7, 0.7, 9.2, 10.3, 11.1], "RPBE": [0.03, 0.03, 13.0, 13.1, 13.1], "log10_prefactor": 16.5}, {"step": "CH3OH* → CH2OH* + H*", "rev-vdW-DF2": [-0.13, 0.68, 6.4, 7.4, 8.1], "r²SCAN+rVV10": [-0.22, 0.65, 6.8, 7.7, 8.4], "optB88-vdW": [-0.04, 0.79, 5.2, 6.4, 7.3], "RPBE": [0.12, 0.89, 4.1, 5.5, 6.5], "bonds_at_the_saddle": "C–H 1.47 Å", "log10_prefactor": 13.4}, {"step": "CH3OH* → CH3O* + H*", "rev-vdW-DF2": [-0.2, 0.81, 6.1, 7.2, 8.0], "r²SCAN+rVV10": [-0.3, 0.86, 5.6, 6.8, 7.7], "optB88-vdW": [-0.15, 0.85, 5.7, 6.9, 7.8], "RPBE": [0.04, 0.93, 4.8, 6.1, 7.1], "bonds_at_the_saddle": "O–H 1.56 Å", "log10_prefactor": 14.3}], "(MeCp)*": [{"step": "(MeCp)* → cyclo[C(CH2)CHCHCHCH]* + H*", "rev-vdW-DF2": [-0.42, 0.38, 10.3, 10.8, 11.2], "r²SCAN+rVV10": [-0.51, 0.34, 10.8, 11.2, 11.5], "optB88-vdW": [-0.34, 0.47, 9.3, 10.0, 10.5], "RPBE": [-0.21, 0.56, 8.4, 9.3, 9.8], "bonds_at_the_saddle": "C–H 1.42 Å", "log10_prefactor": 14.1}, {"step": "(MeCp)* + O* → cyclo[C(CH2)CHCHCHCH]* + OH*", "rev-vdW-DF2": [-0.13, 1.1, 2.3, 4.1, 5.3], "r²SCAN+rVV10": [-0.23, 1.16, 1.7, 3.6, 4.9], "optB88-vdW": [-0.09, 1.11, 2.2, 4.0, 5.3], "RPBE": [0.09, 1.16, 1.6, 3.6, 4.9], "bonds_at_the_saddle": "C–H 1.48 Å, H–O 1.12 Å", "log10_prefactor": 13.7}], "chd*": [{"step": "chd* → cyclo[CH2CHCHCHCHCH]* + H*", "rev-vdW-DF2": [-0.62, 0.29, 10.2, 10.7, 11.1], "r²SCAN+rVV10": [-0.73, 0.28, 10.3, 10.8, 11.1], "optB88-vdW": [-0.52, 0.32, 9.9, 10.4, 10.8], "RPBE": [-0.45, 0.31, 10.0, 10.5, 10.9], "bonds_at_the_saddle": "C–H 1.14 Å", "log10_prefactor": 13.3}, {"step": "chd* → chd(g)", "rev-vdW-DF2": [2.4, 2.4, -7.2, -2.7, 0.4], "r²SCAN+rVV10": [2.81, 2.81, -11.5, -6.3, -2.7], "optB88-vdW": [2.3, 2.3, -6.1, -1.9, 1.1], "RPBE": [0.7, 0.7, 11.0, 12.2, 13.1], "log10_prefactor": 18.4}]}, "the_precursor_alone": {"about": "One dose and purge of the precursor on the clean face at 400 °C, in rev-vdW-DF2's simulation.", "gases_given_off_less_taken_up_per_nm2": {"H2(g)": 6.8, "Rh(MeCp)(chd)(g)": -1.7, "C6H6(g)": 0.38, "chd(g)": 0.0058}, "left_on_each_nm2": {"CCHCHC*": 2.4, "CCHCHCHC*": 1.7}, "one_of_its_routes": "Rh(MeCp)(chd)(g) → Rh(s) + C6H6(g) + CCHCHCHC* + 1/4 CCHCHC* + 11/4 H2(g)", "steps": [{"step": "Rh(MeCp)(chd)(g) → Rh(MeCp)(chd)*", "values": "as above"}, {"step": "Rh(MeCp)(chd)* → Rh(cyclo[C(CH2)CHCHCHCH])(chd)* + H*", "values": "as above"}, {"step": "Rh(cyclo[C(CH2)CHCHCHCH])(chd)* → Rh(chd)* + cyclo[C(CH2)CHCHCHCH]*", "values": "as above"}, {"step": "Rh(chd)* → Rh(cyclo[CH2CHCHCHCHCH])* + H*", "values": "as above"}, {"step": "Rh(cyclo[CH2CHCHCHCHCH])* → Rh* + cyclo[CH2CHCHCHCHCH]*", "values": "as above"}, {"step": "cyclo[CH2CHCHCHCHCH]* → C6H6* + H*", "values": "as above"}, {"step": "cyclo[C(CH2)CHCHCHCH]* → cyclo[C(CH)CHCHCHCH]* + H*", "values": "as above"}, {"step": "C6H6* → C6H6(g)", "rev-vdW-DF2": [2.39, 2.39, -7.8, -3.4, -0.4], "r²SCAN+rVV10": [2.81, 2.81, -12.3, -7.1, -3.5], "optB88-vdW": [2.21, 2.21, -5.9, -1.8, 1.0], "RPBE": [0.61, 0.61, 11.1, 12.2, 13.0], "log10_prefactor": 17.6}, {"step": "cyclo[C(CH)CHCHCHCH]* → cyclo[C(C)CHCHCHCH]* + H*", "values": "as above"}, {"step": "cyclo[C(C)CHCHCHCH]* → cyclo[C(C)CCHCHCH]* + H*", "values": "as above"}, {"step": "cyclo[C(C)CCHCHCH]* → CCHCHCHCC*", "values": "as above"}, {"step": "CCHCHCHCC* → CCHCHCHC* + C*", "values": "as above"}, {"step": "C* + H* → CH*", "times": "1/2", "rev-vdW-DF2": [-0.28, 0.74, 5.5, 6.9, 7.8], "r²SCAN+rVV10": [-0.17, 0.82, 4.7, 6.2, 7.3], "optB88-vdW": [-0.35, 0.74, 5.5, 6.9, 7.9], "RPBE": [-0.37, 0.73, 5.6, 7.0, 8.0], "bonds_at_the_saddle": "C–H 1.61 Å", "log10_prefactor": 13.4}, {"step": "CH* + C* → CHC*", "times": "1/4", "rev-vdW-DF2": [0.45, 1.33, -1.1, 1.3, 3.1], "r²SCAN+rVV10": [0.57, 1.42, -2.1, 0.5, 2.4], "optB88-vdW": [0.45, 1.31, -1.0, 1.5, 3.2], "RPBE": [0.42, 1.3, -0.8, 1.6, 3.3], "bonds_at_the_saddle": "C–C 2.29 Å", "log10_prefactor": 13.0}, {"step": "CHC* + CH* → CHCHC*", "times": "1/4", "values": "as above"}, {"step": "CHCHC* + C* → CCHCHC*", "times": "1/4", "values": "as above"}, {"step": "2 H* → H2*, with no saddle by assumption", "times": "11/4", "values": "as above"}, {"step": "H2* → H2(g)", "times": "11/4", "values": "as above"}, {"step": "Rh* → Rh(s)", "values": "as above"}]}, "by_thermodynamics": {"about": "Each reactant's most favourable overall reaction by itself or with the film, whatever its rate, among the calculated solids and this network's gases, by rev-vdW-DF2's free energy at 300 °C.", "Rh(MeCp)(chd)": {"reaction": "Rh(MeCp)(chd)(g) → Rh(s) + 33/4 C(s) + 15/4 CH4(g)", "electronic energy, and free energy at 200, 300 and 400 °C with each gas at 1 bar, in eV": {"rev-vdW-DF2": [-4.95, -6.7, -7.03, -7.34], "r²SCAN+rVV10": [-5.11, -6.86, -7.19, -7.49], "optB88-vdW": [-5.15, -6.9, -7.22, -7.53], "RPBE": [-4.02, -5.77, -6.1, -6.41]}, "agreement": "The functionals agree on the sign at 300 °C, where they differ by up to 1.12 eV, or 16% of its mean size."}, "O2": {"reaction": "Rh(s) + O2(g) → RhO2(s)", "electronic energy, and free energy at 200, 300 and 400 °C with each gas at 1 bar, in eV": {"rev-vdW-DF2": [-2.83, -1.84, -1.65, -1.45], "r²SCAN+rVV10": [-3.03, -2.04, -1.85, -1.66], "optB88-vdW": [-3.05, -2.07, -1.87, -1.68], "RPBE": [-1.83, -0.85, -0.65, -0.46]}, "agreement": "The functionals agree on the sign at 300 °C, where they differ by up to 1.22 eV, or 81% of its mean size."}, "CH3OH": {"reaction": "CH3OH(g) → 1/4 CO2(g) + 3/4 CH4(g) + 1/2 H2O(g)", "electronic energy, and free energy at 200, 300 and 400 °C with each gas at 1 bar, in eV": {"rev-vdW-DF2": [-0.68, -0.99, -1.04, -1.09], "r²SCAN+rVV10": [-0.7, -1.01, -1.06, -1.11], "optB88-vdW": [-0.68, -0.99, -1.04, -1.1], "RPBE": [-0.78, -1.09, -1.15, -1.2]}, "agreement": "The functionals agree on the sign at 300 °C, where they differ by up to 0.11 eV, or 10% of its mean size."}}, "decomposition_in_the_gas": {"method": "Single points in Gaussian bases in our DFT code, on PBE0-D3(BJ) structures, for the single steps that a search with the learned potential OrbMol-v2 found likeliest. Saddles have transition-state theory's rates, and bonds that break without one a ceiling, from rejoining at every collision. The rates are for 10 Pa of the vapour in 100 Pa of N2, and are forward ones alone, so less is lost where the products rejoin. Surfaces, chains and routes of several steps aren't counted, and can be far faster. Against 5 measured rates of silanes' and aluminium alkyls' eliminations at high pressure, the rates were off by a mean factor of 18.1 in ωB97M-V, 19.8 in PBE0-D3(BJ) and 86.0 in r²SCAN-D4. As free-energy barriers, in ωB97M-V, 8 differences between them of over 0.2 eV (0.68 on average) were 29% off, and 100% had the right sign. So ωB97M-V missed our pass mark (tenfold, with differences under 50% off and 85% right in sign). No transition metal's rate was checked, nor the slowing at low pressure. These rates aren't in the simulation.", "Rh(MeCp)(chd)": {"fastest_at_400_°C": "Rh(MeCp)(chd) → Rh(MeCp) + chd", "doubts": ["A cyclic diene can pass its hydrogens to the metal and on to another ligand, or lose them as H2, in several steps, which the total lacks.", "Some of these results are doubtful; see the notes after them."], "log10 of a ceiling on the calculated channels' forward rate per second at 200, 300 and 400 °C": {"ωB97M-V": [-13.5, -7.5, -3.3], "PBE0-D3(BJ)": [-15.7, -9.3, -4.8], "r²SCAN-D4": [-18.0, -11.2, -6.4], "ωB97M(2)": [-20.7, -13.4, -8.3], "CCSD(T)": [-19.2, -12.2, -7.3]}, "notes_on_the_results": {"doubts": ["The fastest channel, Rh(MeCp)(chd) → Rh(MeCp) + chd, needs a change of spin, so its real rate may be lower by many powers of ten.", "ωB97M-V's energy of Rh(MeCp)(chd) → Rh(MeCp) + chd is 52 kJ/mol below CCSD(T)'s 373 (both electronic), so the main value is unsure."]}}, "O2": {"fastest_at_400_°C": "O2 → 2 O", "log10 of a ceiling on the calculated channels' forward rate per second at 200, 300 and 400 °C": {"ωB97M-V": [-48.3, -38.7, -32.0], "PBE0-D3(BJ)": [-49.1, -39.4, -32.5], "r²SCAN-D4": [-51.4, -41.2, -34.1], "ωB97M(2)": [-47.9, -38.4, -31.7], "CCSD(T)": [-45.8, -36.6, -30.2]}}, "CH3OH": {"fastest_at_400_°C": "CH3OH → CH3 + OH", "log10 of a ceiling on the calculated channels' forward rate per second at 200, 300 and 400 °C": {"ωB97M-V": [-27.2, -20.1, -15.0], "PBE0-D3(BJ)": [-26.3, -19.3, -14.4], "r²SCAN-D4": [-24.5, -17.9, -13.2], "ωB97M(2)": [-27.5, -20.3, -15.2], "CCSD(T)": [-26.8, -19.7, -14.8]}}}}, "simulated_growth": {"about": "Simulated every 25 °C. Growth is the metal's atoms a nm² in the last cycle, and counts from 0.15. It's unlimited, as in chemical vapour deposition, if it's over 30 or if a dose of the precursor by itself still deposits over a quarter as much after 200 to 1,900 s of it, on the shared steps, which lack any traps or routes that this cycle's add. That deposit may then still be changing, by tenfold or more. What one reactant deposits otherwise is named at about that share, and etching is a net loss of the metal. Such rates assume an endless supply of gas. Self-limited growth needn't be saturated, since the cycle may clear the residues that stop a reactant by itself. A window is where growth is self-limited, the metal's share of the deposit is within 9 at.% of the film's, the precursor doesn't go on depositing with its residues, and no foreign solid is named. One is named only if it's favoured at the end of every dose (in unlimited growth, of the precursor's), among the elements and the incomplete set of compounds, nearly all binary, that were calculated. The face also has to hold over one atom a nm² of each of its foreign elements, even if only in whole ligands, so a solid may be favoured within a window too. Of several, the one that gains most for each of its atoms is named, though another may be more stable. Wherever growth passed those tests as self-limited, up to five cycles were also run with the precursor's dose 100 times as long, and likewise with that of any co-reactant with Al or Zn. The precursor's part of a deposit is its metal, and that co-reactant's is all the rest. Unless that part was then under 4.5 atoms a nm², or under 7.5 times the usual growth, whole runs followed with the dose 10 and 100 times as long, and one that swings gives its mean. A rise from one length to the next is steep if each usual dose's length adds over 0.15 atoms a nm², and over a quarter of the usual growth. Growth doesn't count as self-limited where that part passes 45 atoms a nm² (80 for the precursor on a metal, with a co-reactant of Si or B, or with one of Al or Zn where the precursor alone deposits under 0.15) with or after a steep rise, even if it then levels off. Where the hundredfold dose gave under 45, but over 13.5 and over 22.5 times the usual growth, a dose 1,000 times as long was run too, which counts only if its own rise is steep. All those runs start from the clean face, which a longer dose can poison sooner, so a rise can be missed. The amounts are given up to 400 °C, and not for the further runs. All four functionals put every checked deposition from a halide, a carbonyl or RuO4 too far uphill, by about half of its enthalpy's mean size, so a lack of growth, or etching, may be false even where they agree.", "doubt": "The precursor's carbon has no sink in the model's main runs, so any that stays shuts the face, and limits the growth by assumption. A lack of deposition by the precursor alone, or a window's upper end, is therefore no sign that it's stable. In the other limit, if its carbon can also become graphite with no barrier, which may be too easy, the precursor alone first goes on depositing at 375 °C in rev-vdW-DF2. Only bare C atoms and chains become graphite, so any other fragments can jam the face, and delay that by over 100 K. RhO2 leaves as fast as its vapour pressure in the model allows at 350 to 400 °C in RPBE. That rate is an upper bound, and the pressure can be several powers of ten off, so any etching, onset or end of growth there is unsure. Up to 400 °C the film is etched as RhO2 in only some functionals (375 to 400 °C in RPBE), so that may be their error. At 375 °C that gas's vapour pressure is about 1e-17 Pa in rev-vdW-DF2, 1e-23 Pa in r²SCAN+rVV10, 1e-18 Pa in optB88-vdW and 1e-5 Pa in RPBE.", "rev-vdW-DF2": {"outcomes": {"50 to 75 °C": "no growth of Rh, with solid C favoured", "100 to 125 °C": "self-limited growth, with solid C favoured", "150 to 650 °C": "self-limited growth"}, "°C": [100, 150, 200, 250, 300, 350, 400], "Rh in a cycle": [0.28, 0.56, 1.4, 3.1, 2.5, 1.8, 1.6], "Rh from the precursor alone, with no sink for its carbon": [0, 0, 0, 0, 0, 0, 0], "Rh from the precursor alone, if its residues can form solids, and its carbon graphite, with no barrier": [0, 0, 0, 0, 0, 0, 2.4], "still_changing_in_the_last_cycle": "100 °C", "C left in broken ligands by its first dose": [17, 18, 19, 19, 19, 18, 18], "at_75_°C_where_the_cycles_give_no_growth": {"left_on_each_nm2": {"O*": 13, "CCHC*": 3.3, "RhO(chd)*": 0.81, "CCHCHCHC*": 0.13}}}, "r²SCAN+rVV10": {"outcomes": {"50 to 125 °C": "no growth of Rh, with solid C favoured", "150 to 200 °C": "self-limited growth, with solid C favoured", "225 to 650 °C": "self-limited growth"}, "°C": [100, 150, 200, 250, 300, 350, 400], "Rh in a cycle": [0, 0.21, 1.6, 3.2, 3.1, 2.8, 2.1], "Rh from the precursor alone, with no sink for its carbon": [0, 0, 0, 0, 0, 0, 0], "Rh from the precursor alone, if its residues can form solids, and its carbon graphite, with no barrier": [0.013, 0, 0, 0, 0, 0, 2.7], "C left in broken ligands by its first dose": [18, 18, 19, 19, 19, 19, 19], "at_125_°C_where_the_cycles_give_no_growth": {"left_on_each_nm2": {"O*": 14, "CCHC*": 1.9, "CCHCHC*": 1.5, "RhO(chd)*": 0.49}, "most_limiting_step": "CCHCHC* + O* → CCHCHCO*, in the dose and purge of O2. Its barrier on the bare face is 1.94 eV. Made ten times faster both ways, it raises the growth a few cycles later from 1.3e-05 to 0.15, the most of 47 tried that pile up no residue. Over the last 20 of 200 more cycles the mean growth is 0.17 with that haste, and 3.1e-06 without."}}, "optB88-vdW": {"outcomes": {"50 to 125 °C": "no growth of Rh, with solid C favoured", "150 to 650 °C": "self-limited growth"}, "°C": [100, 150, 200, 250, 300, 350, 400], "Rh in a cycle": [0, 0.68, 2.0, 3.1, 2.4, 1.9, 1.8], "Rh from the precursor alone, with no sink for its carbon": [0, 0, 0, 0, 0, 0, 0], "Rh from the precursor alone, if its residues can form solids, and its carbon graphite, with no barrier": [0, 0, 0, 0, 0, 0.021, 2.7], "earlier_cycles_that_did_grow_where_the_last_doesn't,_if_ten_or_more": {"100 °C": 20, "125 °C": 21}, "C left in broken ligands by its first dose": [16, 17, 19, 19, 19, 19, 18], "at_125_°C_where_the_cycles_give_no_growth": {"left_on_each_nm2": {"O*": 14, "CHCCH*": 5.1}}}, "RPBE": {"outcomes": {"50 to 300 °C": "no growth of Rh, with solid RhO2 favoured", "325 to 350 °C": "no growth of Rh", "375 to 650 °C": "etching"}, "°C": [100, 150, 200, 250, 300, 350, 400], "Rh in a cycle": [0, 0, 0, 0, 0, -0.074, -1.5], "Rh from the precursor alone, with no sink for its carbon": [0, 0, 0, 0, 0, 0, 0], "Rh from the precursor alone, if its residues can form solids, and its carbon graphite, with no barrier": [0, 0, 0, 0, 0, 0, 0], "C left in broken ligands by its first dose": [0, 0, 0, 0, 0, 0, 0], "at_350_°C_where_the_cycles_give_no_growth": {"left_on_each_nm2": {"O*": 8.0}}}, "rev-vdW-DF2, if every adsorbate crowds every other": {"50 to 300 °C": "no growth of Rh, with solid C favoured", "325 to 375 °C": "self-limited growth, with solid C favoured", "400 to 650 °C": "self-limited growth"}}, "one_simulated_cycle": {"about": "Cycle 3 of rev-vdW-DF2's simulation at 275 °C, on each nm². Only the largest amounts are given.", "doses": [{"dose": "Rh(MeCp)(chd)", "gases_given_off_less_taken_up": {"H2(g)": 8.4, "CO(g)": 5.5, "Rh(MeCp)(chd)(g)": -2.9, "C6H6(g)": 2.7}, "left_after_its_purge": {"CCHCHCHC*": 2.9, "CCHCHC*": 0.94}}, {"dose": "O2", "gases_given_off_less_taken_up": {"O2(g)": -28, "CO2(g)": 19, "H2O(g)": 4.6, "H2(g)": 0.9}, "left_after_its_purge": {"O*": 13}}, {"dose": "CH3OH", "gases_given_off_less_taken_up": {"H2(g)": 68, "CH3OH(g)": -36, "CO(g)": 22, "CO2(g)": 8.3, "H2O(g)": 5.0, "HCHO(g)": 0.022}, "left_after_its_purge": {"CO*": 5.5}}]}, "simulated_window_up_to_400_°C": {"rev-vdW-DF2": "150 to 400 °C", "r²SCAN+rVV10": "225 to 400 °C", "optB88-vdW": "150 to 400 °C", "RPBE": "none", "agreement": "The functionals disagree on whether there is one.", "rev-vdW-DF2, if every adsorbate crowds every other": "400 °C", "rev-vdW-DF2, if the steps whose tops weren't found have no barrier": "150 to 400 °C", "what the precursor's own deposition leaves of each window if its carbon can also become graphite with no barrier": {"rev-vdW-DF2": "150 to 350 °C", "r²SCAN+rVV10": "225 to 375 °C", "optB88-vdW": "150 to 350 °C"}, "caveat": "Within rev-vdW-DF2's window, a long dose of the precursor by itself favours solid C. It might go on decomposing on that solid, which the model can't show, so a real window may end far lower.", "solids_within_a_cycle": "At 275 °C rev-vdW-DF2 favours solid C after Rh(MeCp)(chd), by 0.98 eV an atom; and RhO2 after O2, by 0.39 eV an atom; and C after CH3OH, by 0.21 eV an atom. The model keeps such atoms on top, for another dose to remove, so a real film may be less pure, or that solid.", "self-limited growth, without the window's other conditions": {"rev-vdW-DF2": "100 to 400 °C", "r²SCAN+rVV10": "150 to 400 °C", "optB88-vdW": "150 to 400 °C", "RPBE": "none"}}}